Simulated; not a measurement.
{"subject": "A step of wet etching: the Si–O bond of Si(CH₂Cl)(OH)₂–OSiH₃, attacked in water by OH⁻, with 3 further water molecules", "context": "The cluster is a free molecule that stands for one site of a low-k film or a silane's monolayer, with no lattice to hold it. The etchant is met in TMAH, KOH and ammonia baths. Clusters and etchants are crossed systematically, so this needn't be a workable etch, and one step's rate isn't a film's etch rate.", "cluster_smiles": "O[Si:1](O)(CCl)[O:2][SiH3]", "etchant_smiles": "[OH-:3]", "numbered_atoms": "1 is the centre, 2 leaves it, and 3 or an atom like it attacks. Protons on N, O, S and halogens are free to move, so the names are of the starting forms.", "total_charge": -1, "method": {"search": "A learned potential (OrbMol-v2), with a correction for the solvent that we fitted to DFT, searched at random for the complexes, intermediates and saddles, with protons passing directly or by way of the other molecules. It kept only paths on which the named etchant breaks the named bond, though a water may bind the centre too, and which leave the cluster's other bonds whole. So an attack by another of the molecules, on another bond or on a capping group may be faster. Most of that search ran on a quicker network that we taught to copy the potential, which then refined the lowest. All structures are closed shells, so no path by way of radicals, or of the solid's own electrons and holes, was searched.", "structures_and_vibrations": "B3LYP-D4 in PySCF, in a C-PCM continuum of water with SMD's radii (but at least 2 Å for metals), then converged the lowest candidates, followed each saddle downhill to both its ends by relaxations in short steps, and gave the vibrations, by differences of its forces. Its basis is def2-SVP on H to F, and def2-TZVP on heavier atoms without the main groups' f functions, with diffuse functions on N, chalcogens and halogens. Every structure, vibration and energy here is from DFT or beyond. ", "energies": "Final energies are single points by PySCF, in the def2-TZVPD basis with density fitting, in SMD's continuum of water at 25 °C, with SMD18's radii for Br and I and at least 2 Å for each metal. Elements past Kr have def2's scalar-relativistic core potentials, and there is no other relativity, no spin–orbit coupling and no counterpoise correction. The second continuum is C-PCM, with 1.2 times the van der Waals radii (1.32 Å for H, and at least 2.4 Å for metals) and no surface tensions. The values in a vacuum are on the same structures. There most ions with two or more negative charges don't bind their last electrons, which only the basis holds in. CCSD(T) is a composite estimate of its basis limit in a vacuum, with ωB97M-V's solvation energy added: Hartree–Fock in quadruple zeta, MP2's correlation extrapolated from triple and quadruple zeta (both by PySCF), and Psi4's DLPNO-CCSD(T) less its local MP2 in triple zeta, with its normal cut-offs, but for a tight one on pairs and looser ones on triples. The bases are jun-cc-pV(n+d)Z for H, B to F and Al to Cl, cc-pwCVnZ for the d block, and aug-cc-pwCVnZ less its highest diffuse shell for the heavier p block, with core potentials from Cu on. The d block's outer cores and the heavier p block's d shells are correlated, and other cores are frozen. On 14 small reactions of ours, the local approximation was 0.014 eV (0.6% of their mean size) from canonical CCSD(T) on average, and at most 0.04 eV (3%), and bound every complex a little too weakly.", "charges_and_bond_orders": "Charges, Wiberg's bond orders (both in intrinsic atomic orbitals) and frontier levels are ωB97M-V's in SMD. Atoms are numbered by their lines in that point's own structure, and angles are in degrees.", "free_energies": "A free energy adds to each method's energy the zero-point and thermal terms of a rigid rotor and harmonic oscillator, with Grimme's free-rotor entropy for soft modes, at 1 mol/L. Each state is the lowest arrangement that was found for it, with no symmetry number or entropy of conformers, so values are for one bond. Changes of conformer and of hydrogen bonds, the moves of protons away from an intermediate's centre or within the reactants' and products' complexes, and a metal's uptake of water are all taken to be fast.", "barriers_and_rates": "The barrier is the largest rise in free energy along the path, from the separate reactants, their complex, or any intermediate that is reached before that rise's top. B3LYP-D4, with estimated thermal terms, judges which minima off the path are so reached. But where such a minimum seemed deep enough to raise the barrier, and its way in lay within about 30 kJ/mol of that top, ωB97M-V at 25 °C settles it for all methods. Every method's barrier is along the path that is lowest by ωB97M-V, which needn't be its own lowest. Rates are Eyring's, with no tunnelling or recrossing. The continuum is that of pure water at 25 °C at every temperature, which is a rough stand-in for a hot or concentrated bath, and its own entropy is counted in the energy. Bringing molecules together costs a gas's entropy here, so a barrier from the separate reactants probably grows too fast with temperature, by roughly 15 kJ/mol in 100 K, and these rates give no reliable activation energy."}, "known_errors": "These calculations missed their check against measurements, in every method. On 31 measured rates of molecules in water, ωB97M-V's barriers are 13 kJ/mol (17%) off on average, which is over a hundredfold in rate. It orders 49 of 53 clearly different pairs of molecules' rates rightly, but its differences are about as far off as the measured ones are large. Against 19 etch rates of Si, Ge and their compounds, each taken as one site's barrier, it's 27 kJ/mol (30%) off, and orders only 16 of 21 clear pairs rightly, so it doesn't predict selectivities. Its 22 activation energies are 30 kJ/mol (51%) too low on average. No molecule tested an oxidation, fluoride's attack on Si, or any bond of Si or Ge but Si–O, and nothing tested HfO₂, ZrO₂, a low-k film or any III–V compound but AlN. For Si–O bonds, ωB97M-V's barriers are 13 kJ/mol (19%) too high on average for four methylsiloxanes with H₃O⁺ and OH⁻, but 30 (30%) too low against six etch rates of silica. Water's own path also runs in such a bath, so a barrier above water's doesn't mean that this etchant slows the step. In our own tests, three new searches in place of the one, with an earlier and less thorough way of following them up, moved 102 barriers by 4 kJ/mol (6%) on average, 13 of them by over 10, and by at most 26. Converging and vibrating the structures again in a triple-zeta basis on every atom moved 21 smaller cases' barriers by 1.2 kJ/mol (1.4%) on average, and by at most 4. The forces leave out the grid's response. Adding it, on a finer grid, moved 34 structures' free energies by 0.3 kJ/mol on average (0.4% of a typical barrier), and by at most 3.", "separate_reactants": {"about": "The zero of every level is the cluster alone at 1 mol/L, and the etchant together with its waters at 1 mol/L, each in the continuum.", "cluster": {"centre": "Si2", "centre's_charge": 1.87, "centre's_neighbours": [{"atoms": "Si2–O6", "group": "O(Si), which leaves", "length_ang": 1.624, "bond_order": 0.73, "charge": -1.02, "hydrogen_bonds_accepted": 0}, {"atoms": "Si2–O1", "group": "OH", "length_ang": 1.636, "bond_order": 0.76, "charge": -0.91, "hydrogen_bonds_accepted": 0, "angle_from_the_leaving_atom": 111}, {"atoms": "Si2–O3", "group": "OH", "length_ang": 1.636, "bond_order": 0.76, "charge": -0.91, "hydrogen_bonds_accepted": 0, "angle_from_the_leaving_atom": 111}, {"atoms": "Si2–C4", "group": "CH₂(Cl)", "length_ang": 1.87, "bond_order": 0.73, "charge": -0.72, "angle_from_the_leaving_atom": 109}], "highest_filled_eV": -10.372, "lowest_empty_eV": 0.676}, "etchant_with_its_waters": {"molecules": "OH⁻ + 3 H₂O", "highest_filled_eV": -9.85}}, "mechanism": "associative: the centre takes a new group, and the bond breaks afterwards", "lowest_path_found": [{"point": "the reactants' complex", "molecules": "Si₂CH₆O₃Cl⁻ + 4 H₂O", "free_energy_at_25_C_kJ_per_mol": {"ωB97M-V": -13.0, "PBE0-D3(BJ)": -13.7, "r²SCAN-D4": -18.5, "LC-ωPBE-D3(BJ)": -6.3, "CCSD(T)": -11.6, "ωB97M-V in C-PCM": -16.7}, "energy_without_thermal_terms_by_ωB97M-V_kJ_per_mol": -92.7, "centre": "Si2", "centre's_charge": 1.78, "centre's_neighbours": [{"atoms": "Si2–O6", "group": "O(Si), which leaves", "length_ang": 1.661, "bond_order": 0.66, "charge": -1.03, "hydrogen_bonds_accepted": 0}, {"atoms": "Si2–O1", "group": "OH", "length_ang": 1.655, "bond_order": 0.73, "charge": -0.95, "hydrogen_bonds_accepted": 0, "angle_from_the_leaving_atom": 108}, {"atoms": "Si2–O3", "group": "O", "length_ang": 1.589, "bond_order": 0.97, "charge": -1.08, "hydrogen_bonds_accepted": 2, "angle_from_the_leaving_atom": 111}, {"atoms": "Si2–C4", "group": "CH₂(Cl)", "length_ang": 1.883, "bond_order": 0.71, "charge": -0.7, "angle_from_the_leaving_atom": 106}]}, {"point": "saddle 1", "what": "Between the two ends of its descents, Si2–O8 forms and H13 moves from O8 to O3.", "unstable_mode_per_cm": "158i", "that_mode_mostly_changes": ["Si2–O8"], "free_energy_at_25_C_kJ_per_mol": {"ωB97M-V": 41.0, "PBE0-D3(BJ)": 45.9, "r²SCAN-D4": 36.6, "LC-ωPBE-D3(BJ)": 50.5, "CCSD(T)": 44.5, "ωB97M-V in C-PCM": 34.3}, "energy_without_thermal_terms_by_ωB97M-V_kJ_per_mol": -38.7, "centre": "Si2", "centre's_charge": 1.79, "centre's_neighbours": [{"atoms": "Si2–O6", "group": "O(Si), which leaves", "length_ang": 1.669, "bond_order": 0.66, "charge": -1.03, "hydrogen_bonds_accepted": 0}, {"atoms": "Si2–O1", "group": "OH", "length_ang": 1.658, "bond_order": 0.73, "charge": -0.9, "hydrogen_bonds_accepted": 1, "angle_from_the_leaving_atom": 99}, {"atoms": "Si2–O3", "group": "OH", "length_ang": 1.658, "bond_order": 0.74, "charge": -0.91, "hydrogen_bonds_accepted": 0, "angle_from_the_leaving_atom": 97}, {"atoms": "Si2–C4", "group": "CH₂(Cl)", "length_ang": 1.889, "bond_order": 0.73, "charge": -0.69, "angle_from_the_leaving_atom": 105}, {"atoms": "Si2–O8", "group": "OH", "length_ang": 2.382, "bond_order": 0.2, "charge": -0.9, "hydrogen_bonds_accepted": 2, "angle_from_the_leaving_atom": 175}]}, {"point": "intermediate 1", "what": "an adduct", "molecules": "Si₂CH₈O₄Cl⁻ + 3 H₂O", "free_energy_at_25_C_kJ_per_mol": {"ωB97M-V": 4.4, "PBE0-D3(BJ)": 14.1, "r²SCAN-D4": 5.8, "LC-ωPBE-D3(BJ)": 14.9, "CCSD(T)": 5.5, "ωB97M-V in C-PCM": -0.6}, "energy_without_thermal_terms_by_ωB97M-V_kJ_per_mol": -83.6, "centre": "Si2", "centre's_charge": 1.76, "centre's_neighbours": [{"atoms": "Si2–O6", "group": "O(Si), which leaves", "length_ang": 1.801, "bond_order": 0.51, "charge": -1.02, "hydrogen_bonds_accepted": 1}, {"atoms": "Si2–O1", "group": "OH", "length_ang": 1.713, "bond_order": 0.64, "charge": -0.9, "hydrogen_bonds_accepted": 1, "angle_from_the_leaving_atom": 89}, {"atoms": "Si2–O3", "group": "OH", "length_ang": 1.709, "bond_order": 0.65, "charge": -0.88, "hydrogen_bonds_accepted": 1, "angle_from_the_leaving_atom": 89}, {"atoms": "Si2–C4", "group": "CH₂(Cl)", "length_ang": 1.953, "bond_order": 0.65, "charge": -0.67, "angle_from_the_leaving_atom": 175}, {"atoms": "Si2–O11", "group": "OH", "length_ang": 1.695, "bond_order": 0.68, "charge": -0.91, "hydrogen_bonds_accepted": 0, "angle_from_the_leaving_atom": 88}]}, {"point": "saddle 2", "what": "Between the two ends of its descents, Si2–O6 breaks.", "unstable_mode_per_cm": "156i", "that_mode_mostly_changes": ["Si2–O6"], "free_energy_at_25_C_kJ_per_mol": {"ωB97M-V": 28.5, "PBE0-D3(BJ)": 34.5, "r²SCAN-D4": 27.5, "LC-ωPBE-D3(BJ)": 39.3, "CCSD(T)": 31.0, "ωB97M-V in C-PCM": 24.9}, "energy_without_thermal_terms_by_ωB97M-V_kJ_per_mol": -51.9, "centre": "Si2", "centre's_charge": 1.79, "centre's_neighbours": [{"atoms": "Si2–O6", "group": "O(Si), which leaves", "length_ang": 2.34, "bond_order": 0.2, "charge": -1.06, "hydrogen_bonds_accepted": 1}, {"atoms": "Si2–O1", "group": "OH", "length_ang": 1.665, "bond_order": 0.71, "charge": -0.89, "hydrogen_bonds_accepted": 1, "angle_from_the_leaving_atom": 79}, {"atoms": "Si2–O3", "group": "OH", "length_ang": 1.664, "bond_order": 0.71, "charge": -0.88, "hydrogen_bonds_accepted": 1, "angle_from_the_leaving_atom": 78}, {"atoms": "Si2–C4", "group": "CH₂(Cl)", "length_ang": 1.887, "bond_order": 0.73, "charge": -0.69, "angle_from_the_leaving_atom": 81}, {"atoms": "Si2–O8", "group": "OH", "length_ang": 1.672, "bond_order": 0.7, "charge": -0.93, "hydrogen_bonds_accepted": 0, "angle_from_the_leaving_atom": 171}]}, {"point": "the products' complex", "molecules": "SiCH₅O₃Cl + SiH₃O⁻ + 3 H₂O", "free_energy_at_25_C_kJ_per_mol": {"ωB97M-V": -14.8, "PBE0-D3(BJ)": -19.2, "r²SCAN-D4": -25.4, "LC-ωPBE-D3(BJ)": -9.1, "CCSD(T)": -12.6, "ωB97M-V in C-PCM": -22.8}, "energy_without_thermal_terms_by_ωB97M-V_kJ_per_mol": -89.0, "centre": "Si2", "centre's_charge": 1.82, "centre's_neighbours": [{"atoms": "Si2–O6", "group": "O(Si), which leaves", "length_ang": 3.646, "bond_order": 0, "charge": -1.03, "hydrogen_bonds_accepted": 3}, {"atoms": "Si2–O1", "group": "OH", "length_ang": 1.642, "bond_order": 0.76, "charge": -0.95, "hydrogen_bonds_accepted": 0}, {"atoms": "Si2–O3", "group": "OH", "length_ang": 1.639, "bond_order": 0.76, "charge": -0.95, "hydrogen_bonds_accepted": 0}, {"atoms": "Si2–C4", "group": "CH₂(Cl)", "length_ang": 1.876, "bond_order": 0.73, "charge": -0.7}, {"atoms": "Si2–O8", "group": "OH", "length_ang": 1.63, "bond_order": 0.8, "charge": -0.96, "hydrogen_bonds_accepted": 0}]}], "barrier": {"at_25_C_kJ_per_mol": {"ωB97M-V": 54.0, "PBE0-D3(BJ)": 59.6, "r²SCAN-D4": 55.1, "LC-ωPBE-D3(BJ)": 56.8, "CCSD(T)": 56.1, "ωB97M-V in C-PCM": 51.0}, "range_over_the_methods_kJ_per_mol": 8.6, "that_range_as_percent_of_ωB97M-V's_barrier": 16, "by_ωB97M-V_it_runs": "from the reactants' complex to saddle 1", "its_parts_by_ωB97M-V_kJ_per_mol": {"energy_in_a_vacuum": 61.1, "the_continuum": -7.1, "zero_point_energy": -2.9, "thermal_enthalpy": -2.2, "minus_T_times_entropy": 5.1}, "the_same_rise_by_the_structures'_B3LYP-D4_kJ_per_mol": 67.2}, "rates": [{"celsius": 25, "barrier_by_ωB97M-V_kJ_per_mol": 54.0, "log10_of_the_rate_per_second_with_1_mol_per_L_of_etchant": {"ωB97M-V": 3.3, "PBE0-D3(BJ)": 2.3, "r²SCAN-D4": 3.1, "LC-ωPBE-D3(BJ)": 2.8, "CCSD(T)": 3.0, "ωB97M-V in C-PCM": 3.9}, "log10_of_the_dilute_rate_constant_from_the_separate_reactants_by_ωB97M-V_L_per_mol_s": 5.6}, {"celsius": 80, "barrier_by_ωB97M-V_kJ_per_mol": 54.7, "log10_of_the_rate_per_second_with_1_mol_per_L_of_etchant": {"ωB97M-V": 4.8, "PBE0-D3(BJ)": 3.9, "r²SCAN-D4": 4.6, "LC-ωPBE-D3(BJ)": 3.6, "CCSD(T)": 4.5, "ωB97M-V in C-PCM": 5.2}}], "net_reaction": {"about": "That bond's reaction with the neutral reagent, between separate molecules in the continuum with no explicit water, each at 1 mol/L but for water, which is pure. Against eight measured equilibria, ωB97M-V's net reactions are 28 kJ/mol (109%) too favourable for the four in which HF replaces a borate's OH, and 6 (47%) off on average for the rest.", "smiles": "O + O[Si](O)(CCl)O[SiH3] >> O[SiH3] + O[Si](O)(O)CCl", "free_energy_at_25_C_kJ_per_mol": {"ωB97M-V": 7.2, "PBE0-D3(BJ)": 7.9, "r²SCAN-D4": 6.5, "LC-ωPBE-D3(BJ)": 9.8, "CCSD(T)": 9.9, "ωB97M-V in C-PCM": 7.4}, "energy_without_thermal_terms_by_ωB97M-V_kJ_per_mol": 21.0}, "starts_in_the_search": 9716, "series": ["Si(OH)₂R–OSiH₃, in which what changes is the group R on the centre", "Si(CH₂Cl)(OH)₂–OSiH₃ with each etchant"], "structures_ang": {"the separate cluster": ["O 0.907 -0.767 2.161", "Si 0.746 -0.020 0.715", "O 1.870 1.166 0.806", "C 1.090 -1.209 -0.687", "Cl 0.921 -0.357 -2.291", "O -0.747 0.593 0.526", "Si -2.075 0.906 -0.398", "H 0.304 -1.491 2.392", "H 1.916 1.835 0.107", "H 2.110 -1.614 -0.648", "H 0.378 -2.046 -0.699", "H -2.448 -0.300 -1.175", "H -3.182 1.275 0.514", "H -1.789 2.029 -1.321"], "the reactants' complex": ["O 0.238 1.777 0.578", "Si -0.674 0.455 0.978", "O 0.163 -0.803 1.468", "C -1.874 1.054 2.300", "Cl -2.973 2.388 1.701", "O -1.600 0.066 -0.345", "Si -2.307 0.681 -1.688", "O 0.637 -2.589 -0.394", "O 2.565 0.995 -0.641", "O 2.776 -0.553 1.648", "O 1.478 -0.905 -2.361", "H 1.083 1.582 0.098", "H 0.408 -1.929 0.337", "H -1.353 1.459 3.178", "H -2.537 0.244 2.634", "H -3.776 0.484 -1.615", "H -2.017 2.129 -1.840", "H -1.787 -0.037 -2.880", "H -0.192 -3.048 -0.594", "H 2.209 0.359 -1.306", "H 2.796 0.428 0.133", "H 3.144 -1.439 1.517", "H 1.774 -0.675 1.621", "H 0.699 -0.576 -2.834", "H 1.121 -1.547 -1.692"], "saddle 1": ["O -0.239 -0.819 -0.759", "Si -0.731 0.318 0.342", "O -0.481 1.919 -0.010", "C -0.569 -0.220 2.146", "Cl -2.126 -0.749 2.948", "O -2.371 0.309 0.030", "Si -3.595 -0.731 -0.267", "O 1.614 0.531 0.702", "O 0.940 0.442 -3.058", "O 2.862 1.553 -1.355", "O 2.241 -1.825 -0.051", "H 0.616 -1.275 -0.581", "H 0.463 2.115 0.114", "H -0.178 0.595 2.767", "H 0.112 -1.075 2.235", "H -3.201 -2.141 -0.018", "H -4.756 -0.393 0.593", "H -4.016 -0.609 -1.688", "H 1.882 0.831 1.583", "H 1.649 0.882 -2.534", "H 0.420 -0.022 -2.371", "H 2.795 2.518 -1.302", "H 2.413 1.208 -0.513", "H 2.118 -0.902 0.373", "H 2.138 -2.461 0.672"], "intermediate 1": ["O -0.706 0.195 -1.456", "Si 0.441 -0.622 -0.482", "O 1.024 0.120 0.942", "C 1.820 0.255 -1.550", "Cl 3.542 -0.268 -1.159", "O -0.923 -1.313 0.470", "Si -1.367 -2.836 0.841", "O 1.277 2.820 1.056", "O -1.178 2.737 -0.297", "O -2.407 0.822 1.500", "O 0.928 -2.204 -0.847", "H -1.613 -0.089 -1.268", "H 0.504 -0.118 1.724", "H 1.818 1.345 -1.416", "H 1.707 0.047 -2.623", "H -2.577 -2.757 1.704", "H -1.724 -3.644 -0.356", "H -0.324 -3.577 1.601", "H 2.008 3.092 0.481", "H 1.274 1.829 1.014", "H -0.987 1.938 -0.834", "H -2.056 1.557 0.954", "H -1.916 0.034 1.171", "H 1.760 -2.267 -1.338", "H -0.327 2.904 0.170"], "saddle 2": ["O 0.239 1.624 -0.217", "Si -0.339 0.310 -1.061", "O 0.402 -1.165 -0.860", "C -2.216 0.297 -1.260", "Cl -2.818 0.885 -2.882", "O -0.929 -0.255 1.132", "Si -2.245 -0.699 1.944", "O 0.315 0.610 -2.571", "O 1.415 -0.263 2.495", "O 3.162 -1.171 -1.020", "O 2.975 1.173 0.500", "H -0.093 1.571 0.697", "H 0.159 -1.494 0.026", "H -2.616 -0.719 -1.142", "H -2.693 0.948 -0.518", "H -1.927 -1.073 3.357", "H -2.937 -1.884 1.343", "H -3.283 0.378 2.023", "H 0.007 1.402 -3.032", "H 0.546 -0.270 2.011", "H 2.019 0.215 1.892", "H 2.178 -1.238 -1.037", "H 3.419 -1.043 -1.946", "H 3.163 0.386 -0.059", "H 2.099 1.476 0.183"], "the products' complex": ["O 0.277 1.983 0.454", "Si 1.454 0.878 0.753", "O 1.465 0.527 2.354", "C 3.155 1.612 0.452", "Cl 3.333 2.217 -1.259", "O -1.035 -0.938 -1.198", "Si -1.342 -2.168 -2.198", "O 1.279 -0.440 -0.190", "O -0.691 -0.855 3.178", "O -2.348 -0.600 1.054", "O -1.169 1.609 -1.786", "H -0.227 1.923 -0.401", "H 0.693 0.005 2.706", "H 3.953 0.874 0.605", "H 3.350 2.473 1.107", "H -1.747 -1.705 -3.562", "H -2.451 -3.041 -1.703", "H -0.156 -3.057 -2.389", "H 0.370 -0.666 -0.593", "H -0.501 -1.800 3.275", "H -1.310 -0.792 2.400", "H -2.665 0.315 1.024", "H -1.861 -0.736 0.183", "H -0.672 1.774 -2.601", "H -1.156 0.608 -1.663"]}, "run_times": ["search by a learned potential (OrbMol-v2) plus a model of solvation (25 atoms): 611 s on 32 vCPUs (AMD EPYC).", "convergence of saddles, with the descents to their ends, by B3LYP-D4 in C-PCM water, in PySCF, 2 runs (25 atoms): 528 to 580 s each on 8 vCPUs (AMD EPYC).", "relaxation of the lowest candidates by B3LYP-D4 in C-PCM water, in PySCF, 3 runs (25 atoms): 290 to 688 s each on 8 vCPUs (AMD EPYC, Intel Xeon).", "vibrations by B3LYP-D4 in C-PCM water, in PySCF, 6 runs (14 to 25 atoms): 149 to 895 s each on 16 vCPUs (AMD EPYC, Intel Xeon).", "search by a learned potential (OrbMol-v2) plus a model of solvation, 3 runs (11 to 14 atoms): 54 to 298 s each on 16 vCPUs (AMD EPYC).", "relaxation of the lowest candidates by B3LYP-D4 in C-PCM water, in PySCF, 5 runs (3 to 14 atoms): 17 to 190 s each on 4 vCPUs (AMD EPYC).", "vibrations by B3LYP-D4 in C-PCM water, in PySCF, 4 runs (3 to 11 atoms): 7 to 154 s each on 4 vCPUs (AMD EPYC).", "search by a learned potential (OrbMol-v2) plus a model of solvation, 2 runs (3 to 6 atoms): 10 to 18 s each on 4 vCPUs (AMD EPYC).", "def2-TZVPD single points in PySCF, in four functionals in SMD water, and in ωB97M-V also in C-PCM and a vacuum, 10 runs (3 to 25 atoms): 18 to 973 s each on 4 vCPUs (AMD EPYC, Intel Xeon)."]}